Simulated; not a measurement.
{"formula": "MgRh2Se4", "space_group": "Fd-3m", "property": "refractive index and optical absorption", "method": {"name": "r²SCAN by independent particles, moved to HSE06's gap, without excitons, local fields, phonons or spin–orbit coupling", "program": "dft", "known_error": "In our tests on 54 crystals with direct gaps over 1.2 eV, it missed the refractive index measured below the gap by 3% on average, while Abbe numbers were about a quarter too high, and absorption near the edge was often only half the measured."}, "notes": ["The onsets share the error of HSE06's gap. In our tests on 13 compounds of Ru, Rh or Os without moments, to which it gave under 2.3 eV, HSE06's gap was always wider than the measured one, by 0.35 eV on average.", "Coordinates of k are in the reciprocal axes of the conventional cell."], "caution": "Some of these results are doubtful; see the notes after them.", "values": {"refractive_index_at_long_wavelengths": 3.28, "electronic_permittivity": 10.7, "refractive_index_at_589_nm": 4.37, "abbe_number": null, "onset_of_direct_absorption_at_1_per_μm_eV": 1.81, "onset_above_band_gap_eV": 0.24, "onset_of_direct_absorption_at_10_per_μm_eV": 2.11, "direct_absorption_at_589_nm_per_μm": 9.8, "efficiency_of_an_ideal_solar_cell_0.5_μm_thick_by_direct_absorption_percent": 22.7}, "structure": {"origin_choice": 2, "cell": {"a": 10.62}, "sites": [["Mg", "8a", 0.125, 0.125, 0.125], ["Rh", "16d", 0.5, 0.5, 0.5], ["Se", "32e", 0.2653, 0.2653, 0.2653]], "relaxed_in": "r²SCAN", "starting_structure": "a calculated one from the Alexandria database"}, "ground_state": {"method": "r²SCAN", "program": "dft", "energy_above_hull_meV_per_atom": 32, "magnetic_order": "none"}, "notes_on_the_results": {"notes": ["Every transition is moved up by 0.78 eV, which makes the least direct gap 1.76 eV, as in HSE06. The band gap in HSE06 is 1.58 eV, and without phonons nothing is absorbed between the two.", "The transition across r²SCAN's least direct gap, at a point near k = (0.89, 0, 0), is weak: its Kane energy 2|p|²/m is 0.08 eV, as a mean over polarisations. That is summed over the 2 transitions within about 0.03 eV of the lowest. The first transition at that point whose mean Kane energy is 1 eV or more lies 0.40 eV higher.", "Up to 9 eV, the mean ε₂, smoothed by 0.1 eV, has peaks of 17 at 3.1 eV, 9.4 at 5.3 eV and 5.3 at 8.5 eV.", "Light of 589 nm lies above the direct gap, so the index there is the real part of a complex one, which we haven't tested and which can change fast with the wavelength. The index rises by 0.1346 from 656 to 486 nm, for an Abbe number of 25.1, which doesn't count, since the crystal absorbs at or near those wavelengths.", "Sunlight (AM1.5G) offers 26.3 mA/cm² above the band gap of 1.58 eV, of which a film 500 nm thick on a mirror, with no reflection at its front, absorbs 19.4 by direct transitions. With only the radiative loss of a perfect absorber with that gap, a film's efficiency would be 22.7%.", "Spin–orbit coupling, which is left out, narrows the band gap by 0.06 eV, and may move the onsets by as much.", "The remaining notes are on the crystal's structure and ground state.", "At its size, the gap in r²SCAN is typically 20 to 40% too narrow, by our tests, and can be under half the real one."]}, "run_times": {"this_property": ["HSE06 single point with band energies (14 atoms, 4×4×4 k-mesh, bands at 2 k-points): 44 s on 16 vCPUs (AMD EPYC).", "r²SCAN single point with independent-particle optics, 2 runs (14 atoms, 4×4×4 k-mesh): 10 s (1 k-point for the optics, 41 empty bands) and 2.1 min (77 empty bands, k·p interpolation between the k-points) on 4 vCPUs (AMD EPYC).", "Together these used 21 vCPU-minutes."]}}